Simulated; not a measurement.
{"material": "amorphous Hf₀.₇Ga₀.₃O₁.₈₅ on SiGe₃", "family": "amorphous insulators on silicon, germanium and other cubic channels", "design": {"channel": "SiGe3", "host": "Hf", "guest": "Ga", "share": 0.3, "nitrogen": 0}, "what": "one cell of amorphous Hf₀.₇Ga₀.₃O₁.₈₅", "formula": "Ga12Hf28O74", "method": "Quenched from the melt with the learned potential PET-MAD, which also gave the vibrations, and relaxed with its cell in r²SCAN (our DFT code). The gap with vibrations is from one snapshot, so its difference from the gap at rest is noisy. A gap is at Γ. It passes over one filled level for every 20 anions, and up to as many empty ones that are spread over fewer than ten atoms. The optical permittivity is from r²SCAN in VASP.", "check_against_measurements": {"summary": "This method failed its check, against internal photoemission from one group on 12 channels and photoemission from seven groups on silicon. Between channels, a change in the insulator's conduction edge over the channel's valence edge was 0.68 eV off (root mean square), where 0.5 was allowed and predicting no change gives 0.70. A change of insulator was 0.69 eV off for electrons, against 0.64, and 0.87 for holes, against 0.92. Without silica, both were about twice as far off as predicting no change. Against internal photoemission, the conduction edges of insulators other than silica lay 0.5 eV too low on silicon, on average, and 0.5 eV too high on germanium. Barriers for holes were 0.7 eV too high on average, and Al₂O₃'s and HfO₂'s on silicon 0.9 to 2.3 eV too high. Nine of the alloy channels weren't compared, SiGe among them. The channel's gap, which the barrier for electrons subtracts, is unchecked, as are the density, the permittivity and the bonds.", "properties": {}}, "caveats": ["By our own rule, a cell is partly crystallised if its cations' strongest Bragg peak is over half a perfect crystal's. Glassy ones have 0.15 to 0.4 of it, and some lie between.", "The hybrid's gaps of these glasses can miss those of real films by about 2 eV either way. Silica's is 9.9 eV against a measured 8.9 (Afanas'ev and Stesmans, 2000)."], "quench_ps": 13.8, "partly_crystallised": false, "density_g_cm3": 8.077, "optical_permittivity_zz": 3.967, "gap_ev": {"r2scan": 4.23, "hse06": 5.325, "dielectric_dependent_pbe0": 6.093, "dielectric_dependent_pbe0_with_vibrations": 5.817}, "cations": {"Ga": {"anions_around": 4.5, "median_bond_angstrom": 1.881}, "Hf": {"anions_around": 6.643, "median_bond_angstrom": 2.122}}, "largest_force_left_ev_angstrom": 0.012, "structure_from_learned_potential": {"lattice_angstrom": [[11.301, 0.0, 0.0], [0.0, 11.301, 0.0], [0.0, 0.0, 11.301]], "sites_fractional": [["O", 0.4992, 0.6695, 0.6269], ["O", 0.7204, 0.9938, 0.0623], ["O", 0.3344, 0.1554, 0.7007], ["Hf", 0.6797, 0.6064, 0.5754], ["O", 0.0799, 0.8881, 0.987], ["Hf", 0.1933, 0.1243, 0.5872], ["Hf", 0.9659, 0.0413, 0.284], ["O", 0.2613, 0.7226, 0.5989], ["Hf", 0.485, 0.1032, 0.5854], ["O", 0.8704, 0.8318, 0.9114], ["O", 0.3719, 0.502, 0.4633], ["O", 0.4837, 0.3682, 0.2609], ["O", 0.6256, 0.5711, 0.4046], ["O", 0.2742, 0.2779, 0.3173], ["O", 0.7048, 0.3624, 0.3458], ["Hf", 0.7916, 0.523, 0.3212], ["Ga", 0.384, 0.665, 0.5022], ["Hf", 0.9681, 0.551, 0.6318], ["O", 0.9853, 0.7389, 0.5435], ["Hf", 0.198, 0.4282, 0.4279], ["O", 0.0295, 0.0882, 0.8838], ["Ga", 0.9494, 0.7446, 0.383], ["Ga", 0.5595, 0.8211, 0.652], ["Hf", 0.1315, 0.172, 0.0268], ["O", 0.314, 0.8461, 0.8352], ["O", 0.9617, 0.5966, 0.3082], ["O", 0.9183, 0.9201, 0.1488], ["O", 0.1172, 0.3097, 0.1347], ["Hf", 0.3598, 0.2078, 0.8754], ["O", 0.1447, 0.0546, 0.1764], ["O", 0.1014, 0.7751, 0.7732], ["O", 0.4095, 0.6349, 0.894], ["Ga", 0.1177, 0.8053, 0.6061], ["O", 0.8019, 0.1232, 0.8738], ["O", 0.6107, 0.4422, 0.5975], ["O", 0.3336, 0.0852, 0.4788], ["Hf", 0.9245, 0.2359, 0.7823], ["O", 0.9794, 0.3407, 0.9111], ["Ga", 0.9798, 0.3005, 0.2225], ["O", 0.3185, 0.2259, 0.0643], ["O", 0.9539, 0.1397, 0.1109], ["Ga", 0.3237, 0.6416, 0.0419], ["O", 0.4727, 0.951, 0.6774], ["O", 0.6565, 0.1711, 0.2271], ["O", 0.7997, 0.2272, 0.5394], ["Hf", 0.3254, 0.3718, 0.166], ["Hf", 0.5585, 0.065, 0.112], ["Ga", 0.4838, 0.4855, 0.9026], ["Ga", 0.6825, 0.3004, 0.6288], ["O", 0.0354, 0.5129, 0.0411], ["O", 0.2772, 0.4778, 0.0287], ["O", 0.6889, 0.5312, 0.1779], ["Hf", 0.1431, 0.453, 0.9005], ["O", 0.5959, 0.181, 0.7041], ["Hf", 0.2756, 0.094, 0.3078], ["Hf", 0.7375, 0.7019, 0.8747], ["O", 0.1543, 0.9588, 0.6511], ["O", 0.557, 0.2454, 0.4815], ["O", 0.167, 0.293, 0.5411], ["O", 0.112, 0.5356, 0.535], ["O", 0.5637, 0.2272, 0.0428], ["O", 0.1861, 0.652, 0.9367], ["O", 0.6059, 0.8201, 0.8136], ["O", 0.6103, 0.0272, 0.4749], ["Hf", 0.0117, 0.6997, 0.9431], ["Ga", 0.6823, 0.8884, 0.4116], ["O", 0.4542, 0.6704, 0.1467], ["O", 0.7355, 0.3516, 0.9959], ["O", 0.7918, 0.7554, 0.3283], ["O", 0.2754, 0.7781, 0.1212], ["O", 0.6241, 0.5709, 0.9139], ["Hf", 0.1323, 0.8644, 0.1697], ["O", 0.8326, 0.5456, 0.5017], ["Ga", 0.5862, 0.6068, 0.0811], ["O", 0.2622, 0.9088, 0.2967], ["Hf", 0.4686, 0.9148, 0.8805], ["O", 0.0438, 0.7152, 0.1269], ["O", 0.8567, 0.6013, 0.9616], ["Hf", 0.6413, 0.349, 0.1549], ["O", 0.0357, 0.872, 0.331], ["O", 0.2637, 0.0569, 0.9261], ["O", 0.0314, 0.3714, 0.3685], ["O", 0.6847, 0.7422, 0.0545], ["O", 0.4287, 0.0488, 0.2335], ["Hf", 0.8929, 0.0047, 0.9839], ["O", 0.9539, 0.3736, 0.6431], ["O", 0.4795, 0.9059, 0.054], ["Hf", 0.6506, 0.2307, 0.8801], ["O", 0.1956, 0.2791, 0.8811], ["Hf", 0.9797, 0.2581, 0.5006], ["O", 0.7897, 0.6358, 0.7147], ["O", 0.0916, 0.1052, 0.4163], ["O", 0.4329, 0.7624, 0.3887], ["O", 0.866, 0.4057, 0.1781], ["O", 0.0175, 0.1541, 0.6491], ["Hf", 0.159, 0.9437, 0.838], ["Hf", 0.5324, 0.4173, 0.4229], ["Hf", 0.2713, 0.6671, 0.7771], ["Ga", 0.0734, 0.5652, 0.1908], ["O", 0.8044, 0.9964, 0.3576], ["Ga", 0.8766, 0.4419, 0.008], ["O", 0.6041, 0.8893, 0.2604], ["O", 0.486, 0.336, 0.8428], ["O", 0.4996, 0.4495, 0.0649], ["O", 0.7648, 0.3223, 0.7692], ["O", 0.0242, 0.5618, 0.8019], ["O", 0.2584, 0.4957, 0.7707], ["Hf", 0.7522, 0.8472, 0.1698], ["Hf", 0.4166, 0.8375, 0.2325], ["O", 0.2109, 0.5072, 0.2578], ["O", 0.8939, 0.2006, 0.3352], ["Hf", 0.71, 0.1637, 0.3927], ["O", 0.6798, 0.796, 0.5454], ["O", 0.5097, 0.0857, 0.8997]]}, "structure_after_r2scan": {"lattice_angstrom": [[11.274, -0.048, 0.117], [-0.048, 11.361, -0.141], [0.117, -0.141, 11.269]], "sites_fractional": [["O", 0.4933, 0.6707, 0.6289], ["O", 0.7226, 0.9927, 0.0654], ["O", 0.332, 0.1563, 0.6995], ["Hf", 0.6776, 0.6061, 0.5798], ["O", 0.0844, 0.8836, 0.9849], ["Hf", 0.1909, 0.1262, 0.5875], ["Hf", 0.9675, 0.0411, 0.2838], ["O", 0.2615, 0.7228, 0.5955], ["Hf", 0.4826, 0.1015, 0.5851], ["O", 0.8711, 0.832, 0.9125], ["O", 0.3712, 0.5013, 0.4626], ["O", 0.4846, 0.3666, 0.2632], ["O", 0.6234, 0.5703, 0.4102], ["O", 0.2737, 0.2801, 0.3139], ["O", 0.7037, 0.3635, 0.3479], ["Hf", 0.7916, 0.524, 0.3235], ["Ga", 0.3856, 0.6645, 0.4987], ["Hf", 0.9649, 0.5504, 0.6338], ["O", 0.9846, 0.7401, 0.5432], ["Hf", 0.197, 0.4278, 0.4276], ["O", 0.033, 0.084, 0.8841], ["Ga", 0.9499, 0.7467, 0.3838], ["Ga", 0.5571, 0.8215, 0.6558], ["Hf", 0.1334, 0.1715, 0.0271], ["O", 0.3155, 0.8412, 0.8341], ["O", 0.9621, 0.5974, 0.3083], ["O", 0.9221, 0.9206, 0.1464], ["O", 0.116, 0.3116, 0.1331], ["Hf", 0.3615, 0.2069, 0.8744], ["O", 0.1455, 0.0556, 0.1751], ["O", 0.1032, 0.7721, 0.7711], ["O", 0.4099, 0.6294, 0.889], ["Ga", 0.1183, 0.8037, 0.6055], ["O", 0.8023, 0.1249, 0.876], ["O", 0.6086, 0.4423, 0.602], ["O", 0.3322, 0.0871, 0.477], ["Hf", 0.9213, 0.2365, 0.7811], ["O", 0.9789, 0.3421, 0.9074], ["Ga", 0.9765, 0.3, 0.2208], ["O", 0.3194, 0.2273, 0.0624], ["O", 0.9547, 0.1403, 0.1105], ["Ga", 0.3235, 0.6415, 0.0372], ["O", 0.4733, 0.9532, 0.6802], ["O", 0.661, 0.1725, 0.2257], ["O", 0.797, 0.2275, 0.5384], ["Hf", 0.3284, 0.3754, 0.1637], ["Hf", 0.5605, 0.0676, 0.1112], ["Ga", 0.4851, 0.4844, 0.9066], ["Ga", 0.6788, 0.3013, 0.6303], ["O", 0.0345, 0.5133, 0.0401], ["O", 0.2783, 0.4769, 0.0247], ["O", 0.6884, 0.5323, 0.1821], ["Hf", 0.1444, 0.4515, 0.8965], ["O", 0.5928, 0.181, 0.704], ["Hf", 0.2763, 0.0972, 0.3065], ["Hf", 0.7373, 0.7036, 0.8792], ["O", 0.1541, 0.9592, 0.6503], ["O", 0.555, 0.2434, 0.4824], ["O", 0.1666, 0.2934, 0.5401], ["O", 0.1095, 0.5363, 0.535], ["O", 0.565, 0.2287, 0.0459], ["O", 0.1871, 0.6477, 0.9318], ["O", 0.6038, 0.8185, 0.8167], ["O", 0.6099, 0.0256, 0.4755], ["Hf", 0.0136, 0.6986, 0.9428], ["Ga", 0.6811, 0.8855, 0.4139], ["O", 0.4522, 0.6709, 0.1449], ["O", 0.7355, 0.3548, 0.9956], ["O", 0.7923, 0.7561, 0.3294], ["O", 0.278, 0.7803, 0.1147], ["O", 0.6247, 0.5714, 0.9189], ["Hf", 0.134, 0.8654, 0.1658], ["O", 0.8305, 0.5454, 0.5035], ["Ga", 0.5881, 0.606, 0.0862], ["O", 0.2636, 0.9122, 0.292], ["Hf", 0.4659, 0.9167, 0.8826], ["O", 0.0478, 0.714, 0.1274], ["O", 0.856, 0.6034, 0.9634], ["Hf", 0.6438, 0.3492, 0.1581], ["O", 0.0348, 0.8739, 0.3302], ["O", 0.2695, 0.0536, 0.9232], ["O", 0.03, 0.3705, 0.3688], ["O", 0.6853, 0.743, 0.0608], ["O", 0.4319, 0.0557, 0.2349], ["Hf", 0.8924, 0.0058, 0.9834], ["O", 0.952, 0.3743, 0.6422], ["O", 0.4819, 0.9071, 0.0548], ["Hf", 0.6504, 0.2302, 0.8812], ["O", 0.1974, 0.2773, 0.882], ["Hf", 0.9787, 0.2576, 0.4991], ["O", 0.7888, 0.6363, 0.7173], ["O", 0.0903, 0.1064, 0.4155], ["O", 0.4315, 0.7634, 0.3869], ["O", 0.8634, 0.4042, 0.1787], ["O", 0.0145, 0.1547, 0.6472], ["Hf", 0.1619, 0.9405, 0.8362], ["Hf", 0.532, 0.4149, 0.426], ["Hf", 0.2754, 0.6631, 0.7711], ["Ga", 0.0759, 0.5653, 0.1901], ["O", 0.8023, 0.9957, 0.3537], ["Ga", 0.8766, 0.4451, 0.0077], ["O", 0.603, 0.8876, 0.2636], ["O", 0.4875, 0.3349, 0.8459], ["O", 0.4977, 0.4492, 0.0694], ["O", 0.7632, 0.3215, 0.7691], ["O", 0.0229, 0.5606, 0.8023], ["O", 0.2555, 0.4925, 0.762], ["Hf", 0.7547, 0.8502, 0.1736], ["Hf", 0.4177, 0.8365, 0.2312], ["O", 0.2119, 0.5082, 0.2576], ["O", 0.893, 0.1994, 0.3341], ["Hf", 0.7085, 0.1621, 0.3918], ["O", 0.6778, 0.7952, 0.5475], ["O", 0.513, 0.0861, 0.9023]]}, "run_times": ["r²SCAN and HSE06 on the channel's crystal in our DFT code (8 atoms): 227 s on 16 vCPUs (AMD EPYC).", "melt, quench and vibrations of the glass with PET-MAD, 6 runs (114 atoms): 1,248 to 3,515 s each on 4 vCPUs (AMD EPYC, Intel Xeon).", "r²SCAN relaxation of the glass in our DFT code, 6 runs (114 atoms): 141 to 385 s each on 16 vCPUs (AMD EPYC).", "levels of the glass in our DFT code, once with HSE06 and twice with dielectric-dependent PBE0, 6 runs (114 atoms): 635 to 1,113 s each on 16 vCPUs (AMD EPYC, Intel Xeon).", "melt and quench of the insulator on the channel with PET-MAD, 10 runs (235 atoms): 595 to 1,484 s each on 16 vCPUs (AMD EPYC, Intel Xeon).", "r²SCAN relaxation of the stack in our DFT code, 10 runs (235 atoms): 213 to 1,477 s each on 16 vCPUs (AMD EPYC, Intel Xeon)."]}